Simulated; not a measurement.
{"formula": "Sm2Mo3O12", "space_group": "C2/c", "property": "elastic stiffness", "method": {"name": "r²SCAN, from the stresses under strains of about 1% with the atoms relaxed, at 0 K", "program": "our DFT code", "known_error": "In our tests of r²SCAN on semiconductors and insulators without moments, the bulk modulus was typically 6% from the measured one (167 crystals), and the shear modulus 4%, mostly too high (57)."}, "notes": ["The constants are the independent ones, in Voigt's notation, with x along a and y in the plane of a and b.", "The first three moduli are a polycrystal's, as Hill's means of Reuss's and Voigt's bounds, and they give the sound speeds and the Debye temperature. The hydrostatic bulk modulus is a single crystal's, in the limit of zero pressure. The minimum conductivity is Cahill's estimate of what vibrations alone would carry in the same solid fully disordered, at high temperature, and isn't the crystal's.", "An elastically stable crystal can still have unstable vibrations.", "With 4f held in the core, any softening from those electrons' order or their response to a strain is left out. In our tests on 19 such crystals of trivalent lanthanides, eight of them elements, the bulk modulus was typically 4% from the measured one.", "The remaining notes are on the crystal's structure and ground state.", "Sm is calculated as trivalent, with its 4f electrons held in the core, so their moment and levels are left out. Its PAW file is pslibrary's, regenerated with an added f projector that was set by agreement with VASP.", "Sm's empty 4f level may really lie below the conduction band, and narrow the gap.", "The gap in r²SCAN is usually too narrow, unless a real 4f level lies inside it."], "caution": "Some of these results are doubtful; see the notes after them.", "structure": {"cell": {"a": 7.562, "b": 11.47, "c": 11.587, "beta": 108.93}, "sites": [["Sm", "8f", 0.1665, 0.1233, 0.0911], ["Mo", "4e", 0, 0.8709, 0.25], ["Mo", "8f", 0.1498, 0.3874, 0.5631], ["O", "8f", 0.0434, 0.4622, 0.9102], ["O", "8f", 0.0536, 0.2835, 0.4507], ["O", "8f", 0.1257, 0.2078, 0.8872], ["O", "8f", 0.1425, 0.0439, 0.4565], ["O", "8f", 0.167, 0.0408, 0.7193], ["O", "8f", 0.2415, 0.3123, 0.7026]], "relaxed_in": "r²SCAN", "starting_structure": "a calculated one from the Materials Project"}, "values": {"bulk_modulus_GPa": 75.6, "shear_modulus_GPa": 17.3, "young_modulus_GPa": 48.2, "poisson_ratio": 0.39, "elastically_stable": true, "elastic_constants_GPa": {"C11": 103, "C12": 45.7, "C13": 95.2, "C22": 116, "C23": 45.0, "C33": 96.2, "C44": 20.3, "C55": 29.0, "C66": 39.7, "C15": -0.5, "C25": 3.2, "C35": -5.0, "C46": -3.2}, "density_g_per_cm3": 5.45, "hydrostatic_bulk_modulus_GPa": 74.7, "bulk_modulus_bounds_GPa": [74.7, 76.4], "shear_modulus_bounds_GPa": [8.1, 26.5], "universal_anisotropy_index": 11, "bulk_over_shear_modulus": 4.37, "young_moduli_along_x_y_z_GPa": [8.5, 94.0, 7.7], "linear_compressibilities_along_x_y_z_per_TPa": [0.07, 5.56, 7.76], "longitudinal_sound_speed_km_per_s": 4.25, "transverse_sound_speed_km_per_s": 1.78, "mean_sound_speed_km_per_s": 2.01, "debye_temperature_K": 249, "minimum_lattice_thermal_conductivity_W_per_m_K": 0.75}, "measured": ["Measured on Sm2(MoO4)3 (phase not stated): density 5.36 g/cm³."], "ground_state": {"method": "r²SCAN", "program": "our DFT code", "energy_above_hull_meV_per_atom": 0, "magnetic_order_without_4f_moments": "none"}, "notes_on_the_results": {"notes": ["The crystal is so anisotropic that its polycrystal's shear modulus, and what follows from that, is only a rough guide.", "The remaining notes are on the crystal's structure and ground state.", "Learned potentials relaxed some other structures of this formula and put them higher, and DFT didn't calculate them, so one may still be lower."]}, "run_times": {"this_property": ["Our DFT code, r²SCAN relaxation in a fixed cell for the elastic constants, 7 runs (34 atoms, 45 k-points): from 1.7 min (6 steps) to 3.9 min (7 steps) on 4 vCPUs, summing to 17 min.", "Our DFT code, r²SCAN relaxation in a fixed cell for the elastic constants, 2 runs (34 atoms, 45 k-points): 4 s (1 step) and 5 s (6 steps) on one H100 GPU.", "Together these used 69 vCPU-minutes and 8 s of an H100."]}}